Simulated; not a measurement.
{"material": "amorphous Ba₀.₈Hf₀.₂O₁.₂ on 4H-SiC", "family": "amorphous insulators on GaN and silicon carbide", "design": {"channel": "4H-SiC", "host": "Ba", "guest": "Hf", "share": 0.2, "nitrogen": 0}, "what": "one periodic stack of amorphous Ba₀.₈Hf₀.₂O₁.₂ and 4H-SiC(0001), with two interfaces", "formula": "Ba32Hf8C120H24O60Si120", "method": "Quenched from the melt with the learned potential PET-MAD, and partly relaxed in r²SCAN with the channel's inner planes held. The barriers use this stack's line-up, HSE06 edges for the channel, and dielectric-dependent PBE0 edges for the vibrating glass. The channel is two mirrored halves, whose backs are capped with hydrogen and face each other across a gap.", "check_against_measurements": {"summary": "Barriers for holes were compared with 18 photoemission values from three groups, mostly of simple oxides on GaN. A change of insulator within one group's values was 0.63 eV off, against 1.03 eV for predicting no change, but among the metal oxides alone it was hardly better than predicting no change. Barriers for electrons failed the same check (1.6 eV off, no better than no change), and oxynitrides, the interface's own dipole and the other properties are unchecked.", "properties": {"barrier for holes": {"bar": "missed, with an error in a change of 0.63 eV, where 0.5 was allowed and predicting no change gives 1.03", "least_change_taken_as_resolved": "0.65 eV"}}, "failed": {"barrier for electrons": "an error in a change of 1.63 eV, against a bar of 0.50 and 1.60 for predicting no change"}}, "known_limit": "Against 12 measured cases on GaN and SiC, ten of this method's conduction edges were within about 0.8 eV, as often high as low. MgO's was about 3 eV too low, and that of an oxide of Al and Ti 1.5 eV too high. So a change in the barrier for electrons between insulators was no better than predicting none.", "caveats": ["By our own rule, a cell is partly crystallised if its cations' strongest Bragg peak is over half a perfect crystal's. Glassy ones have 0.15 to 0.4 of it, and some lie between.", "The hybrid's gaps of these glasses can miss those of real films by about 2 eV either way. Silica's is 9.9 eV against a measured 8.9 (Afanas'ev and Stesmans, 2000), and MgO's barriers on GaN are 2.3 eV for holes and 0.1 for electrons, against a measured 1.2 and 2.8 (Supardan and colleagues, 2019)."], "quench_ps": 13.8, "partly_crystallised": false, "strongest_bragg_peak_of_the_cations": 0.317, "barriers_ev": {"electrons": 0.517, "holes": 0.568}, "r2scan_gap_at_one_k_point_ev": 1.448, "largest_force_left_ev_angstrom": 0.108, "structure_from_learned_potential": {"lattice_angstrom": [[9.228, 5.328, 0.0], [-9.228, 5.328, 0.0], [0.0, 0.0, 52.057]], "sites_fractional": [["Si", 0.9998, 0.5002, 0.529], ["Si", 0.1617, 0.8406, 0.5271], ["Si", 0.9977, 0.002, 0.5267], ["Si", 0.1695, 0.338, 0.5286], ["Si", 0.3344, 0.6704, 0.5182], ["Si", 0.3319, 0.1703, 0.5189], ["Si", 0.5053, 0.5113, 0.5275], ["Si", 0.6682, 0.8383, 0.5264], ["Si", 0.4944, 0.9981, 0.5273], ["Si", 0.6629, 0.3293, 0.5288], ["Si", 0.8321, 0.6708, 0.5285], ["Si", 0.8335, 0.1693, 0.5283], ["C", 0.1663, 0.6722, 0.5154], ["C", 0.331, 0.002, 0.514], ["C", 0.1652, 0.1704, 0.5142], ["C", 0.3348, 0.5025, 0.5144], ["C", 0.501, 0.8372, 0.5133], ["C", 0.5002, 0.339, 0.5152], ["C", 0.6687, 0.6711, 0.5142], ["C", 0.8337, 0.004, 0.5144], ["C", 0.6633, 0.165, 0.5153], ["C", 0.8314, 0.5004, 0.5165], ["C", 0.9968, 0.8346, 0.5142], ["C", 0.0024, 0.3363, 0.5155], ["Si", 0.1651, 0.6671, 0.4778], ["Si", 0.3329, 0.9998, 0.4774], ["Si", 0.165, 0.167, 0.4775], ["Si", 0.3335, 0.4996, 0.4776], ["Si", 0.5016, 0.835, 0.4771], ["Si", 0.5015, 0.3353, 0.4778], ["Si", 0.6678, 0.6677, 0.4783], ["Si", 0.8334, 0.0007, 0.4784], ["Si", 0.6668, 0.1668, 0.4789], ["Si", 0.8328, 0.4994, 0.4794], ["Si", 0.9984, 0.833, 0.4783], ["Si", 0.9997, 0.3335, 0.479], ["C", 0.1667, 0.5, 0.4661], ["C", 0.3333, 0.8333, 0.4661], ["C", 0.1667, 1.0, 0.4661], ["C", 0.3333, 0.3333, 0.4661], ["C", 0.5, 0.6667, 0.4661], ["C", 0.5, 0.1667, 0.4661], ["C", 0.6667, 0.5, 0.4661], ["C", 0.8333, 0.8333, 0.4661], ["C", 0.6667, 1.0, 0.4661], ["C", 0.8333, 0.3333, 0.4661], ["C", 0.0, 0.6667, 0.4661], ["C", 0.0, 0.1667, 0.4661], ["Si", 0.1667, 0.5, 0.4297], ["Si", 0.3333, 0.8333, 0.4297], ["Si", 0.1667, 1.0, 0.4297], ["Si", 0.3333, 0.3333, 0.4297], ["Si", 0.5, 0.6667, 0.4297], ["Si", 0.5, 0.1667, 0.4297], ["Si", 0.6667, 0.5, 0.4297], ["Si", 0.8333, 0.8333, 0.4297], ["Si", 0.6667, 1.0, 0.4297], ["Si", 0.8333, 0.3333, 0.4297], ["Si", 0.0, 0.6667, 0.4297], ["Si", 0.0, 0.1667, 0.4297], ["C", 0.1667, 0.6667, 0.4176], ["C", 0.3333, 0.0, 0.4176], ["C", 0.1667, 0.1667, 0.4176], ["C", 0.3333, 0.5, 0.4176], ["C", 0.5, 0.8333, 0.4176], ["C", 0.5, 0.3333, 0.4176], ["C", 0.6667, 0.6667, 0.4176], ["C", 0.8333, 0.0, 0.4176], ["C", 0.6667, 0.1667, 0.4176], ["C", 0.8333, 0.5, 0.4176], ["C", 0.0, 0.8333, 0.4176], ["C", 0.0, 0.3333, 0.4176], ["Si", 0.1667, 0.6667, 0.3813], ["Si", 0.3333, 0.0, 0.3813], ["Si", 0.1667, 0.1667, 0.3813], ["Si", 0.3333, 0.5, 0.3813], ["Si", 0.5, 0.8333, 0.3813], ["Si", 0.5, 0.3333, 0.3813], ["Si", 0.6667, 0.6667, 0.3813], ["Si", 0.8333, 0.0, 0.3813], ["Si", 0.6667, 0.1667, 0.3813], ["Si", 0.8333, 0.5, 0.3813], ["Si", 0.0, 0.8333, 0.3813], ["Si", 0.0, 0.3333, 0.3813], ["C", 1.0, 0.5, 0.3693], ["C", 0.1667, 0.8333, 0.3693], ["C", 0.0, 0.0, 0.3693], ["C", 0.1667, 0.3333, 0.3693], ["C", 0.3333, 0.6667, 0.3693], ["C", 0.3333, 0.1667, 0.3693], ["C", 0.5, 0.5, 0.3693], ["C", 0.6667, 0.8333, 0.3693], ["C", 0.5, 1.0, 0.3693], ["C", 0.6667, 0.3333, 0.3693], ["C", 0.8333, 0.6667, 0.3693], ["C", 0.8333, 0.1667, 0.3693], ["Si", 1.0, 0.5, 0.333], ["Si", 0.1667, 0.8333, 0.333], ["Si", 0.0, 0.0, 0.333], ["Si", 0.1667, 0.3333, 0.333], ["Si", 0.3333, 0.6667, 0.333], ["Si", 0.3333, 0.1667, 0.333], ["Si", 0.5, 0.5, 0.333], ["Si", 0.6667, 0.8333, 0.333], ["Si", 0.5, 1.0, 0.333], ["Si", 0.6667, 0.3333, 0.333], ["Si", 0.8333, 0.6667, 0.333], ["Si", 0.8333, 0.1667, 0.333], ["C", 0.1667, 0.6667, 0.3208], ["C", 0.3333, 0.0, 0.3208], ["C", 0.1667, 0.1667, 0.3208], ["C", 0.3333, 0.5, 0.3208], ["C", 0.5, 0.8333, 0.3208], ["C", 0.5, 0.3333, 0.3208], ["C", 0.6667, 0.6667, 0.3208], ["C", 0.8333, 0.0, 0.3208], ["C", 0.6667, 0.1667, 0.3208], ["C", 0.8333, 0.5, 0.3208], ["C", 0.0, 0.8333, 0.3208], ["C", 0.0, 0.3333, 0.3208], ["H", 0.1667, 0.6667, 0.3003], ["H", 0.3333, 0.0, 0.3003], ["H", 0.1667, 0.1667, 0.3003], ["H", 0.3333, 0.5, 0.3003], ["H", 0.5, 0.8333, 0.3003], ["H", 0.5, 0.3333, 0.3003], ["H", 0.6667, 0.6667, 0.3003], ["H", 0.8333, 0.0, 0.3003], ["H", 0.6667, 0.1667, 0.3003], ["H", 0.8333, 0.5, 0.3003], ["H", 0.0, 0.8333, 0.3003], ["H", 0.0, 0.3333, 0.3003], ["Si", 0.9983, 0.5043, 0.9989], ["Si", 0.1697, 0.8396, 0.9987], ["Si", 0.0029, 0.0032, 0.9973], ["Si", 0.1698, 0.3408, 0.9975], ["Si", 0.3254, 0.677, 0.0013], ["Si", 0.338, 0.1729, 0.9976], ["Si", 0.503, 0.4977, 0.003], ["Si", 0.6538, 0.8211, 0.9997], ["Si", 0.4996, 0.0027, 0.0102], ["Si", 0.669, 0.3348, 0.9997], ["Si", 0.8342, 0.6706, 0.9979], ["Si", 0.8202, 0.1507, 0.9982], ["C", 0.1612, 0.6702, 0.0129], ["C", 0.3334, 0.0049, 0.0124], ["C", 0.1696, 0.1725, 0.01], ["C", 0.3341, 0.5077, 0.0114], ["C", 0.4974, 0.8343, 0.0135], ["C", 0.5012, 0.331, 0.0128], ["C", 0.6679, 0.666, 0.0127], ["C", 0.8283, 0.9913, 0.0107], ["C", 0.6683, 0.1687, 0.0132], ["C", 0.8325, 0.5029, 0.0115], ["C", 0.0017, 0.8369, 0.0107], ["C", 0.9948, 0.3291, 0.0091], ["Si", 0.1647, 0.6668, 0.0485], ["Si", 0.3318, 0.0011, 0.0492], ["Si", 0.1672, 0.1682, 0.0472], ["Si", 0.3324, 0.5007, 0.0482], ["Si", 0.4999, 0.8324, 0.0498], ["Si", 0.5001, 0.3326, 0.0486], ["Si", 0.6684, 0.6672, 0.0486], ["Si", 0.8333, 0.9983, 0.0475], ["Si", 0.6686, 0.1685, 0.0495], ["Si", 0.8333, 0.5014, 0.0478], ["Si", 0.9998, 0.8335, 0.0474], ["Si", 0.9992, 0.3319, 0.0471], ["C", 0.1667, 0.5, 0.0604], ["C", 0.3333, 0.8333, 0.0604], ["C", 0.1667, 1.0, 0.0604], ["C", 0.3333, 0.3333, 0.0604], ["C", 0.5, 0.6667, 0.0604], ["C", 0.5, 0.1667, 0.0604], ["C", 0.6667, 0.5, 0.0604], ["C", 0.8333, 0.8333, 0.0604], ["C", 0.6667, 1.0, 0.0604], ["C", 0.8333, 0.3333, 0.0604], ["C", 0.0, 0.6667, 0.0604], ["C", 0.0, 0.1667, 0.0604], ["Si", 0.1667, 0.5, 0.0967], ["Si", 0.3333, 0.8333, 0.0967], ["Si", 0.1667, 1.0, 0.0967], ["Si", 0.3333, 0.3333, 0.0967], ["Si", 0.5, 0.6667, 0.0967], ["Si", 0.5, 0.1667, 0.0967], ["Si", 0.6667, 0.5, 0.0967], ["Si", 0.8333, 0.8333, 0.0967], ["Si", 0.6667, 1.0, 0.0967], ["Si", 0.8333, 0.3333, 0.0967], ["Si", 0.0, 0.6667, 0.0967], ["Si", 0.0, 0.1667, 0.0967], ["C", 0.1667, 0.6667, 0.1088], ["C", 0.3333, 0.0, 0.1088], ["C", 0.1667, 0.1667, 0.1088], ["C", 0.3333, 0.5, 0.1088], ["C", 0.5, 0.8333, 0.1088], ["C", 0.5, 0.3333, 0.1088], ["C", 0.6667, 0.6667, 0.1088], ["C", 0.8333, 0.0, 0.1088], ["C", 0.6667, 0.1667, 0.1088], ["C", 0.8333, 0.5, 0.1088], ["C", 0.0, 0.8333, 0.1088], ["C", 0.0, 0.3333, 0.1088], ["Si", 0.1667, 0.6667, 0.1451], ["Si", 0.3333, 0.0, 0.1451], ["Si", 0.1667, 0.1667, 0.1451], ["Si", 0.3333, 0.5, 0.1451], ["Si", 0.5, 0.8333, 0.1451], ["Si", 0.5, 0.3333, 0.1451], ["Si", 0.6667, 0.6667, 0.1451], ["Si", 0.8333, 0.0, 0.1451], ["Si", 0.6667, 0.1667, 0.1451], ["Si", 0.8333, 0.5, 0.1451], ["Si", 0.0, 0.8333, 0.1451], ["Si", 0.0, 0.3333, 0.1451], ["C", 1.0, 0.5, 0.1571], ["C", 0.1667, 0.8333, 0.1571], ["C", 0.0, 0.0, 0.1571], ["C", 0.1667, 0.3333, 0.1571], ["C", 0.3333, 0.6667, 0.1571], ["C", 0.3333, 0.1667, 0.1571], ["C", 0.5, 0.5, 0.1571], ["C", 0.6667, 0.8333, 0.1571], ["C", 0.5, 1.0, 0.1571], ["C", 0.6667, 0.3333, 0.1571], ["C", 0.8333, 0.6667, 0.1571], ["C", 0.8333, 0.1667, 0.1571], ["Si", 1.0, 0.5, 0.1935], ["Si", 0.1667, 0.8333, 0.1935], ["Si", 0.0, 0.0, 0.1935], ["Si", 0.1667, 0.3333, 0.1935], ["Si", 0.3333, 0.6667, 0.1935], ["Si", 0.3333, 0.1667, 0.1935], ["Si", 0.5, 0.5, 0.1935], ["Si", 0.6667, 0.8333, 0.1935], ["Si", 0.5, 1.0, 0.1935], ["Si", 0.6667, 0.3333, 0.1935], ["Si", 0.8333, 0.6667, 0.1935], ["Si", 0.8333, 0.1667, 0.1935], ["C", 0.1667, 0.6667, 0.2056], ["C", 0.3333, 0.0, 0.2056], ["C", 0.1667, 0.1667, 0.2056], ["C", 0.3333, 0.5, 0.2056], ["C", 0.5, 0.8333, 0.2056], ["C", 0.5, 0.3333, 0.2056], ["C", 0.6667, 0.6667, 0.2056], ["C", 0.8333, 0.0, 0.2056], ["C", 0.6667, 0.1667, 0.2056], ["C", 0.8333, 0.5, 0.2056], ["C", 0.0, 0.8333, 0.2056], ["C", 0.0, 0.3333, 0.2056], ["H", 0.1667, 0.6667, 0.2261], ["H", 0.3333, 0.0, 0.2261], ["H", 0.1667, 0.1667, 0.2261], ["H", 0.3333, 0.5, 0.2261], ["H", 0.5, 0.8333, 0.2261], ["H", 0.5, 0.3333, 0.2261], ["H", 0.6667, 0.6667, 0.2261], ["H", 0.8333, 0.0, 0.2261], ["H", 0.6667, 0.1667, 0.2261], ["H", 0.8333, 0.5, 0.2261], ["H", 0.0, 0.8333, 0.2261], ["H", 0.0, 0.3333, 0.2261], ["O", 0.5034, 0.0715, 0.6841], ["O", 0.8299, 0.6755, 0.9664], ["Ba", 0.9131, 0.3118, 0.9375], ["O", 0.0948, 0.9203, 0.6826], ["O", 0.5067, 0.7319, 0.6023], ["O", 0.4352, 0.5621, 0.9208], ["O", 0.4994, 0.4853, 0.9717], ["O", 0.8435, 0.861, 0.6005], ["Hf", 0.4893, 0.7936, 0.6371], ["Ba", 0.8241, 0.4746, 0.5951], ["O", 0.0187, 0.5152, 0.5595], ["O", 0.8327, 0.5561, 0.6639], ["Hf", 0.9394, 0.5616, 0.7654], ["Hf", 0.2763, 0.2565, 0.8429], ["Ba", 0.2239, 0.3258, 0.7795], ["Ba", 0.3282, 0.7174, 0.7759], ["Ba", 0.3177, 0.9618, 0.7207], ["O", 0.0066, 0.5219, 0.9682], ["O", 0.7686, 0.3986, 0.7916], ["O", 0.6483, 0.2568, 0.911], ["O", 0.8671, 0.0581, 0.7304], ["O", 0.8031, 0.6496, 0.7612], ["Hf", 0.392, 0.5712, 0.9561], ["O", 0.5119, 0.7018, 0.8119], ["O", 0.7694, 0.1071, 0.9684], ["Ba", 0.3399, 0.5777, 0.7113], ["Hf", 0.0337, 0.8872, 0.586], ["O", 0.3901, 0.6397, 0.6621], ["Ba", 0.3188, 0.0411, 0.6475], ["O", 0.0132, 0.6789, 0.8012], ["O", 0.0598, 0.4523, 0.775], ["O", 0.7113, 0.555, 0.8864], ["O", 0.3447, 0.843, 0.6269], ["O", 0.163, 0.0634, 0.6056], ["Ba", 0.7256, 0.6028, 0.809], ["O", 0.1966, 0.3437, 0.5589], ["O", 0.1991, 0.1854, 0.8771], ["O", 0.3215, 0.6966, 0.97], ["Ba", 0.0864, 0.6032, 0.6474], ["Ba", 0.5452, 0.4994, 0.6636], ["Ba", 0.0068, 0.4712, 0.8241], ["Ba", 0.6384, 0.4718, 0.9356], ["O", 0.46, 0.8337, 0.7338], ["Hf", 0.6675, 0.8959, 0.8177], ["O", 0.9517, 0.4923, 0.9005], ["O", 0.8311, 0.8982, 0.8], ["Ba", 0.426, 0.2949, 0.5879], ["O", 0.2697, 0.1206, 0.8171], ["O", 0.4163, 0.5304, 0.7554], ["O", 0.4591, 0.9647, 0.5572], ["Ba", 0.686, 0.7991, 0.7528], ["O", 0.8303, 0.6873, 0.5599], ["O", 0.2659, 0.1485, 0.7488], ["O", 0.1471, 0.3248, 0.8302], ["O", 0.9555, 0.3725, 0.6248], ["Ba", 0.2608, 0.7092, 0.5812], ["O", 0.7791, 0.3132, 0.852], ["Ba", 0.6571, 0.9469, 0.6974], ["O", 0.5607, 0.2214, 0.6219], ["Hf", 0.7638, 0.4016, 0.8842], ["Ba", 0.8058, 0.2088, 0.76], ["O", 0.1098, 0.7367, 0.7478], ["O", 0.6379, 0.3118, 0.5594], ["O", 0.1983, 0.3762, 0.9657], ["O", 0.3543, 0.1737, 0.9668], ["Ba", 0.1171, 0.1373, 0.7095], ["Ba", 0.9269, 0.1454, 0.8675], ["O", 0.1563, 0.8506, 0.558], ["Ba", 0.5328, 0.3905, 0.7358], ["O", 0.6145, 0.0211, 0.7981], ["Ba", 0.1953, 0.1936, 0.9271], ["Ba", 0.6336, 0.0631, 0.592], ["Ba", 0.5306, 0.6226, 0.8696], ["Ba", 0.0405, 0.703, 0.9363], ["O", 0.8354, 0.4314, 0.7348], ["O", 0.1992, 0.8641, 0.9684], ["O", 0.4834, 0.4057, 0.8408], ["Ba", 0.8953, 0.678, 0.7088], ["O", 0.6834, 0.9474, 0.6468], ["O", 0.6707, 0.3167, 0.969], ["O", 0.8345, 0.172, 0.559], ["O", 0.5163, 0.527, 0.5583], ["Hf", 0.659, 0.6981, 0.5845], ["Ba", 0.0201, 0.2115, 0.5942], ["Ba", 0.7977, 0.9007, 0.9378], ["O", 0.6244, 0.5471, 0.61], ["O", 0.9457, 0.1245, 0.9138], ["Ba", 0.5638, 0.2057, 0.8192], ["O", 0.6974, 0.904, 0.8554], ["O", 0.0084, 0.0132, 0.9662], ["Ba", 0.0823, 0.9281, 0.785], ["O", 0.0343, 0.7393, 0.6104], ["O", 0.0122, 0.0125, 0.5572], ["Ba", 0.8817, 0.8142, 0.6474], ["O", 0.654, 0.8384, 0.5568], ["Ba", 0.7292, 0.2639, 0.658], ["O", 0.6542, 0.6864, 0.702], ["O", 0.5979, 0.7751, 0.9697], ["O", 0.3664, 0.3587, 0.6977], ["Ba", 0.5048, 0.069, 0.9485]]}, "structure_after_r2scan": {"lattice_angstrom": [[9.228, 5.328, 0.0], [-9.228, 5.328, 0.0], [0.0, 0.0, 52.057]], "sites_fractional": [["Si", 0.0007, 0.4978, 0.5287], ["Si", 0.1628, 0.837, 0.5269], ["Si", 0.999, 0.999, 0.5269], ["Si", 0.1697, 0.336, 0.5284], ["Si", 0.3355, 0.6685, 0.5186], ["Si", 0.3319, 0.1679, 0.5191], ["Si", 0.5052, 0.5067, 0.5275], ["Si", 0.6691, 0.835, 0.5267], ["Si", 0.4961, 0.9976, 0.5277], ["Si", 0.6648, 0.328, 0.5285], ["Si", 0.8332, 0.6675, 0.5281], ["Si", 0.8347, 0.1673, 0.5285], ["C", 0.1671, 0.6695, 0.515], ["C", 0.3319, 0.0002, 0.5141], ["C", 0.1652, 0.1681, 0.5141], ["C", 0.3357, 0.5009, 0.5144], ["C", 0.502, 0.8357, 0.5137], ["C", 0.5006, 0.3361, 0.5149], ["C", 0.6689, 0.6683, 0.5143], ["C", 0.8344, 0.0016, 0.5147], ["C", 0.665, 0.1636, 0.5153], ["C", 0.8327, 0.4987, 0.5162], ["C", 0.9979, 0.8324, 0.5142], ["C", 0.0023, 0.334, 0.5153], ["Si", 0.1653, 0.6666, 0.4778], ["Si", 0.3331, 0.9997, 0.4775], ["Si", 0.1649, 0.1665, 0.4776], ["Si", 0.3337, 0.4996, 0.4776], ["Si", 0.5018, 0.8347, 0.4774], ["Si", 0.5013, 0.3346, 0.4778], ["Si", 0.6679, 0.6673, 0.4785], ["Si", 0.8336, 0.0, 0.4787], ["Si", 0.667, 0.1663, 0.479], ["Si", 0.8331, 0.499, 0.4794], ["Si", 0.9986, 0.8326, 0.4784], ["Si", 0.9997, 0.333, 0.4791], ["C", 0.1667, 0.5, 0.4661], ["C", 0.3333, 0.8333, 0.4661], ["C", 0.1667, 1.0, 0.4661], ["C", 0.3333, 0.3333, 0.4661], ["C", 0.5, 0.6667, 0.4661], ["C", 0.5, 0.1667, 0.4661], ["C", 0.6667, 0.5, 0.4661], ["C", 0.8333, 0.8333, 0.4661], ["C", 0.6667, 1.0, 0.4661], ["C", 0.8333, 0.3333, 0.4661], ["C", 0.0, 0.6667, 0.4661], ["C", 0.0, 0.1667, 0.4661], ["Si", 0.1667, 0.5, 0.4297], ["Si", 0.3333, 0.8333, 0.4297], ["Si", 0.1667, 1.0, 0.4297], ["Si", 0.3333, 0.3333, 0.4297], ["Si", 0.5, 0.6667, 0.4297], ["Si", 0.5, 0.1667, 0.4297], ["Si", 0.6667, 0.5, 0.4297], ["Si", 0.8333, 0.8333, 0.4297], ["Si", 0.6667, 1.0, 0.4297], ["Si", 0.8333, 0.3333, 0.4297], ["Si", 0.0, 0.6667, 0.4297], ["Si", 0.0, 0.1667, 0.4297], ["C", 0.1667, 0.6667, 0.4176], ["C", 0.3333, 0.0, 0.4176], ["C", 0.1667, 0.1667, 0.4176], ["C", 0.3333, 0.5, 0.4176], ["C", 0.5, 0.8333, 0.4176], ["C", 0.5, 0.3333, 0.4176], ["C", 0.6667, 0.6667, 0.4176], ["C", 0.8333, 0.0, 0.4176], ["C", 0.6667, 0.1667, 0.4176], ["C", 0.8333, 0.5, 0.4176], ["C", 0.0, 0.8333, 0.4176], ["C", 0.0, 0.3333, 0.4176], ["Si", 0.1667, 0.6667, 0.3813], ["Si", 0.3333, 0.0, 0.3813], ["Si", 0.1667, 0.1667, 0.3813], ["Si", 0.3333, 0.5, 0.3813], ["Si", 0.5, 0.8333, 0.3813], ["Si", 0.5, 0.3333, 0.3813], ["Si", 0.6667, 0.6667, 0.3813], ["Si", 0.8333, 0.0, 0.3813], ["Si", 0.6667, 0.1667, 0.3813], ["Si", 0.8333, 0.5, 0.3813], ["Si", 0.0, 0.8333, 0.3813], ["Si", 0.0, 0.3333, 0.3813], ["C", 1.0, 0.5, 0.3693], ["C", 0.1667, 0.8333, 0.3693], ["C", 0.0, 0.0, 0.3693], ["C", 0.1667, 0.3333, 0.3693], ["C", 0.3333, 0.6667, 0.3693], ["C", 0.3333, 0.1667, 0.3693], ["C", 0.5, 0.5, 0.3693], ["C", 0.6667, 0.8333, 0.3693], ["C", 0.5, 1.0, 0.3693], ["C", 0.6667, 0.3333, 0.3693], ["C", 0.8333, 0.6667, 0.3693], ["C", 0.8333, 0.1667, 0.3693], ["Si", 1.0, 0.5, 0.333], ["Si", 0.1667, 0.8333, 0.333], ["Si", 0.0, 0.0, 0.333], ["Si", 0.1667, 0.3333, 0.333], ["Si", 0.3333, 0.6667, 0.333], ["Si", 0.3333, 0.1667, 0.333], ["Si", 0.5, 0.5, 0.333], ["Si", 0.6667, 0.8333, 0.333], ["Si", 0.5, 1.0, 0.333], ["Si", 0.6667, 0.3333, 0.333], ["Si", 0.8333, 0.6667, 0.333], ["Si", 0.8333, 0.1667, 0.333], ["C", 0.1667, 0.6667, 0.3208], ["C", 0.3333, 0.0, 0.3208], ["C", 0.1667, 0.1667, 0.3208], ["C", 0.3333, 0.5, 0.3208], ["C", 0.5, 0.8333, 0.3208], ["C", 0.5, 0.3333, 0.3208], ["C", 0.6667, 0.6667, 0.3208], ["C", 0.8333, 0.0, 0.3208], ["C", 0.6667, 0.1667, 0.3208], ["C", 0.8333, 0.5, 0.3208], ["C", 0.0, 0.8333, 0.3208], ["C", 0.0, 0.3333, 0.3208], ["H", 0.1667, 0.6667, 0.3003], ["H", 0.3333, 0.0, 0.3003], ["H", 0.1667, 0.1667, 0.3003], ["H", 0.3333, 0.5, 0.3003], ["H", 0.5, 0.8333, 0.3003], ["H", 0.5, 0.3333, 0.3003], ["H", 0.6667, 0.6667, 0.3003], ["H", 0.8333, 0.0, 0.3003], ["H", 0.6667, 0.1667, 0.3003], ["H", 0.8333, 0.5, 0.3003], ["H", 0.0, 0.8333, 0.3003], ["H", 0.0, 0.3333, 0.3003], ["Si", 0.9969, 0.501, 0.9986], ["Si", 0.1685, 0.837, 0.9986], ["Si", 0.0022, 0.0016, 0.9976], ["Si", 0.1723, 0.3391, 0.9973], ["Si", 0.3242, 0.673, 0.0009], ["Si", 0.3392, 0.1701, 0.9981], ["Si", 0.5038, 0.4961, 0.0027], ["Si", 0.6545, 0.8206, 0.9997], ["Si", 0.4986, 0.0003, 0.0098], ["Si", 0.6686, 0.3331, 0.0002], ["Si", 0.8351, 0.6687, 0.9979], ["Si", 0.8205, 0.15, 0.9984], ["C", 0.1606, 0.6673, 0.0125], ["C", 0.3324, 0.0019, 0.0126], ["C", 0.1701, 0.1705, 0.0101], ["C", 0.335, 0.5056, 0.0114], ["C", 0.4963, 0.8321, 0.0132], ["C", 0.5013, 0.3302, 0.013], ["C", 0.6682, 0.665, 0.0125], ["C", 0.8284, 0.9906, 0.0109], ["C", 0.6672, 0.1662, 0.0133], ["C", 0.8328, 0.5013, 0.0116], ["C", 0.0014, 0.8355, 0.0108], ["C", 0.9961, 0.3279, 0.0089], ["Si", 0.1644, 0.6662, 0.0482], ["Si", 0.3318, 0.0005, 0.0492], ["Si", 0.1674, 0.168, 0.0471], ["Si", 0.3326, 0.5005, 0.048], ["Si", 0.4996, 0.8321, 0.0497], ["Si", 0.5001, 0.3327, 0.0486], ["Si", 0.6686, 0.667, 0.0484], ["Si", 0.8331, 0.9978, 0.0475], ["Si", 0.668, 0.1678, 0.0495], ["Si", 0.8334, 0.5012, 0.0477], ["Si", 0.9997, 0.833, 0.0473], ["Si", 0.9994, 0.3315, 0.0468], ["C", 0.1667, 0.5, 0.0604], ["C", 0.3333, 0.8333, 0.0604], ["C", 0.1667, 1.0, 0.0604], ["C", 0.3333, 0.3333, 0.0604], ["C", 0.5, 0.6667, 0.0604], ["C", 0.5, 0.1667, 0.0604], ["C", 0.6667, 0.5, 0.0604], ["C", 0.8333, 0.8333, 0.0604], ["C", 0.6667, 1.0, 0.0604], ["C", 0.8333, 0.3333, 0.0604], ["C", 0.0, 0.6667, 0.0604], ["C", 0.0, 0.1667, 0.0604], ["Si", 0.1667, 0.5, 0.0967], ["Si", 0.3333, 0.8333, 0.0967], ["Si", 0.1667, 1.0, 0.0967], ["Si", 0.3333, 0.3333, 0.0967], ["Si", 0.5, 0.6667, 0.0967], ["Si", 0.5, 0.1667, 0.0967], ["Si", 0.6667, 0.5, 0.0967], ["Si", 0.8333, 0.8333, 0.0967], ["Si", 0.6667, 1.0, 0.0967], ["Si", 0.8333, 0.3333, 0.0967], ["Si", 0.0, 0.6667, 0.0967], ["Si", 0.0, 0.1667, 0.0967], ["C", 0.1667, 0.6667, 0.1088], ["C", 0.3333, 0.0, 0.1088], ["C", 0.1667, 0.1667, 0.1088], ["C", 0.3333, 0.5, 0.1088], ["C", 0.5, 0.8333, 0.1088], ["C", 0.5, 0.3333, 0.1088], ["C", 0.6667, 0.6667, 0.1088], ["C", 0.8333, 0.0, 0.1088], ["C", 0.6667, 0.1667, 0.1088], ["C", 0.8333, 0.5, 0.1088], ["C", 0.0, 0.8333, 0.1088], ["C", 0.0, 0.3333, 0.1088], ["Si", 0.1667, 0.6667, 0.1451], ["Si", 0.3333, 0.0, 0.1451], ["Si", 0.1667, 0.1667, 0.1451], ["Si", 0.3333, 0.5, 0.1451], ["Si", 0.5, 0.8333, 0.1451], ["Si", 0.5, 0.3333, 0.1451], ["Si", 0.6667, 0.6667, 0.1451], ["Si", 0.8333, 0.0, 0.1451], ["Si", 0.6667, 0.1667, 0.1451], ["Si", 0.8333, 0.5, 0.1451], ["Si", 0.0, 0.8333, 0.1451], ["Si", 0.0, 0.3333, 0.1451], ["C", 1.0, 0.5, 0.1571], ["C", 0.1667, 0.8333, 0.1571], ["C", 0.0, 0.0, 0.1571], ["C", 0.1667, 0.3333, 0.1571], ["C", 0.3333, 0.6667, 0.1571], ["C", 0.3333, 0.1667, 0.1571], ["C", 0.5, 0.5, 0.1571], ["C", 0.6667, 0.8333, 0.1571], ["C", 0.5, 1.0, 0.1571], ["C", 0.6667, 0.3333, 0.1571], ["C", 0.8333, 0.6667, 0.1571], ["C", 0.8333, 0.1667, 0.1571], ["Si", 1.0, 0.5, 0.1935], ["Si", 0.1667, 0.8333, 0.1935], ["Si", 0.0, 0.0, 0.1935], ["Si", 0.1667, 0.3333, 0.1935], ["Si", 0.3333, 0.6667, 0.1935], ["Si", 0.3333, 0.1667, 0.1935], ["Si", 0.5, 0.5, 0.1935], ["Si", 0.6667, 0.8333, 0.1935], ["Si", 0.5, 1.0, 0.1935], ["Si", 0.6667, 0.3333, 0.1935], ["Si", 0.8333, 0.6667, 0.1935], ["Si", 0.8333, 0.1667, 0.1935], ["C", 0.1667, 0.6667, 0.2056], ["C", 0.3333, 0.0, 0.2056], ["C", 0.1667, 0.1667, 0.2056], ["C", 0.3333, 0.5, 0.2056], ["C", 0.5, 0.8333, 0.2056], ["C", 0.5, 0.3333, 0.2056], ["C", 0.6667, 0.6667, 0.2056], ["C", 0.8333, 0.0, 0.2056], ["C", 0.6667, 0.1667, 0.2056], ["C", 0.8333, 0.5, 0.2056], ["C", 0.0, 0.8333, 0.2056], ["C", 0.0, 0.3333, 0.2056], ["H", 0.1667, 0.6667, 0.2261], ["H", 0.3333, 0.0, 0.2261], ["H", 0.1667, 0.1667, 0.2261], ["H", 0.3333, 0.5, 0.2261], ["H", 0.5, 0.8333, 0.2261], ["H", 0.5, 0.3333, 0.2261], ["H", 0.6667, 0.6667, 0.2261], ["H", 0.8333, 0.0, 0.2261], ["H", 0.6667, 0.1667, 0.2261], ["H", 0.8333, 0.5, 0.2261], ["H", 0.0, 0.8333, 0.2261], ["H", 0.0, 0.3333, 0.2261], ["O", 0.5058, 0.023, 0.6851], ["O", 0.8333, 0.6736, 0.9664], ["Ba", 0.9429, 0.3006, 0.9384], ["O", 0.0906, 0.8525, 0.6815], ["O", 0.5067, 0.7151, 0.601], ["O", 0.455, 0.5723, 0.9203], ["O", 0.5042, 0.4853, 0.9714], ["O", 0.8439, 0.8466, 0.6006], ["Hf", 0.4908, 0.7592, 0.6372], ["Ba", 0.8273, 0.4492, 0.5953], ["O", 0.0204, 0.5113, 0.5591], ["O", 0.8263, 0.5088, 0.6629], ["Hf", 0.9435, 0.4972, 0.7649], ["Hf", 0.2993, 0.2093, 0.8448], ["Ba", 0.2223, 0.2528, 0.7801], ["Ba", 0.3274, 0.6438, 0.7753], ["Ba", 0.3159, 0.8927, 0.7205], ["O", 0.001, 0.5131, 0.9678], ["O", 0.7763, 0.3408, 0.7922], ["O", 0.6712, 0.2472, 0.9128], ["O", 0.8618, 0.99, 0.7284], ["O", 0.8176, 0.5959, 0.7624], ["Hf", 0.402, 0.5735, 0.9552], ["O", 0.543, 0.6542, 0.8112], ["O", 0.7709, 0.1062, 0.9685], ["Ba", 0.3539, 0.5148, 0.7106], ["Hf", 0.0329, 0.8718, 0.5858], ["O", 0.4203, 0.6048, 0.6622], ["Ba", 0.3199, 0.0089, 0.6493], ["O", 0.0356, 0.6199, 0.8003], ["O", 0.0576, 0.3803, 0.7741], ["O", 0.7387, 0.5406, 0.8881], ["O", 0.3328, 0.7957, 0.6303], ["O", 0.1686, 0.0447, 0.6055], ["Ba", 0.741, 0.5479, 0.8101], ["O", 0.1975, 0.3418, 0.5585], ["O", 0.2161, 0.1359, 0.8789], ["O", 0.3194, 0.6883, 0.9694], ["Ba", 0.0834, 0.5733, 0.6492], ["Ba", 0.5483, 0.4414, 0.6614], ["Ba", 0.0165, 0.4097, 0.8233], ["Ba", 0.6475, 0.4617, 0.9361], ["O", 0.4637, 0.7726, 0.7347], ["Hf", 0.6931, 0.851, 0.817], ["O", 0.9746, 0.4756, 0.9017], ["O", 0.8577, 0.8538, 0.8], ["Ba", 0.4324, 0.2711, 0.5883], ["O", 0.2916, 0.0771, 0.8179], ["O", 0.4125, 0.4594, 0.7559], ["O", 0.4639, 0.967, 0.5577], ["Ba", 0.6869, 0.7323, 0.7533], ["O", 0.8325, 0.6797, 0.5597], ["O", 0.2642, 0.0772, 0.7483], ["O", 0.1745, 0.2812, 0.8315], ["O", 0.959, 0.3458, 0.6247], ["Ba", 0.2562, 0.6981, 0.5822], ["O", 0.7988, 0.2854, 0.854], ["Ba", 0.6495, 0.8837, 0.6973], ["O", 0.5599, 0.195, 0.6225], ["Hf", 0.7869, 0.3839, 0.8854], ["Ba", 0.803, 0.144, 0.7588], ["O", 0.1129, 0.6647, 0.746], ["O", 0.6423, 0.3119, 0.5589], ["O", 0.2054, 0.3729, 0.9656], ["O", 0.3615, 0.1696, 0.9675], ["Ba", 0.1145, 0.0699, 0.7093], ["Ba", 0.9469, 0.1052, 0.8674], ["O", 0.1584, 0.8419, 0.5579], ["Ba", 0.5308, 0.3223, 0.734], ["O", 0.6382, 0.9765, 0.7985], ["Ba", 0.2007, 0.165, 0.9299], ["Ba", 0.6426, 0.0303, 0.5917], ["Ba", 0.5479, 0.5898, 0.8692], ["Ba", 0.0502, 0.6941, 0.9356], ["O", 0.8296, 0.3682, 0.7346], ["O", 0.1954, 0.8604, 0.9683], ["O", 0.5063, 0.3587, 0.8442], ["Ba", 0.8906, 0.6177, 0.7091], ["O", 0.68, 0.9228, 0.6461], ["O", 0.6717, 0.3131, 0.9698], ["O", 0.8371, 0.1691, 0.5593], ["O", 0.5167, 0.5152, 0.5584], ["Hf", 0.6609, 0.6808, 0.5839], ["Ba", 0.0295, 0.1994, 0.5936], ["Ba", 0.7989, 0.8794, 0.9375], ["O", 0.6351, 0.5361, 0.6103], ["O", 0.9548, 0.1, 0.9133], ["Ba", 0.5817, 0.1531, 0.8216], ["O", 0.7162, 0.8642, 0.8547], ["O", 0.0058, 0.0124, 0.9666], ["Ba", 0.1002, 0.8681, 0.7857], ["O", 0.0332, 0.7205, 0.6097], ["O", 0.0148, 0.0048, 0.5575], ["Ba", 0.8772, 0.7685, 0.6461], ["O", 0.6571, 0.8314, 0.5574], ["Ba", 0.7298, 0.2123, 0.6577], ["O", 0.641, 0.6096, 0.7053], ["O", 0.5986, 0.7752, 0.9696], ["O", 0.3592, 0.2866, 0.6949], ["Ba", 0.5226, 0.0673, 0.9492]]}, "definitions": "The barrier for holes is the channel's valence edge less the insulator's, and that for electrons is the insulator's conduction edge less the channel's. By our own rule, the glass's valence edge passes over one filled level for every 20 anions, which in oxides usually puts it 0.2 to 0.7 eV under the highest, and with nitrogen can put it further. Its conduction edge passes over up to as many empty levels that are spread over fewer than ten atoms.", "run_times": ["r²SCAN and HSE06 on the channel's crystal (8 atoms): 8 s on 16 vCPUs (Intel Xeon).", "melt, quench and vibrations of the glass with PET-MAD, 6 runs (88 atoms): 1,099 to 1,543 s each on 4 vCPUs (AMD EPYC, Intel Xeon).", "r²SCAN relaxation of the glass in the DFT code, 6 runs (88 atoms): 592 to 990 s each on 16 vCPUs (AMD EPYC).", "levels of the glass in the DFT code, once with HSE06 and twice with dielectric-dependent PBE0, 6 runs (88 atoms): 307 to 771 s each on 16 vCPUs (AMD EPYC, Intel Xeon).", "melt and quench of the insulator on the channel with PET-MAD, 10 runs (268 atoms): 663 to 1,991 s each on 16 vCPUs (AMD EPYC, Intel Xeon).", "r²SCAN relaxation of the stack in the DFT code, 10 runs (364 atoms): 347 to 569 s each on 16 vCPUs (AMD EPYC, Intel Xeon)."]}